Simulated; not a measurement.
{"series": "desorption of a radical, as the face changes (reaction: Cl* → Cl(g); crystal: AlAs; cover of the other sites: none; other atom's group: nothing)", "what_changes": "the face", "about": "These values are gathered from the members' own records, and the series may have further members that aren't given here. A pair of members is compared in the methods that have both. The methods disagree on it if two put it in opposite orders, each by more than any stated margin, and it's otherwise too close to tell if one is within that margin. Signs are counted likewise. A percentage is null where the mean size is within the margin. Agreement between methods doesn't show that they're right.", "quantities": [{"quantity": "the desorption energy, in eV", "methods_and_checks": ["Plane-wave PAW DFT on slabs in the DFT code, with no zero-point terms. A learned potential proposed the structures, r²SCAN+rVV10 converged them, and any other method is a single point on those. Too few measurements were found to check this sort of step. Against the measured barrier to methyl's desorption from GaAs(001), whose face and coverage needn't be ours, r²SCAN+rVV10 was 0.37 eV too low (19% of its size). On the same structures the error was 0.26 eV (13%) in HSE06-D3(BJ), 0.36 eV (18%) in rev-vdW-DF2, 0.74 eV (38%) in RPBE. RPBE has no dispersion term, so can put a state that dispersion binds, as it does a large adsorbed molecule, far too high. The methods' agreement is therefore also counted without it."], "members": [{"member": "(001)-c(4×4)β, at a surface As atom", "note": "Its own record lists a doubt.", "r²SCAN+rVV10": 1.93, "HSE06-D3(BJ)": 1.92, "rev-vdW-DF2": 1.96, "RPBE": 1.57}, {"member": "(110), at a surface Al atom", "r²SCAN+rVV10": 3.18, "HSE06-D3(BJ)": 3.12, "rev-vdW-DF2": 3.08, "RPBE": 2.71}], "agreement": {"margin": 0.03, "all methods but RPBE": {"on_each_member's_sign": {"agree": 2, "disagree": 0}, "on_each_pair's_order": {"agree": 1, "disagree": 0}}, "all methods": {"on_each_member's_sign": {"agree": 2, "disagree": 0}, "on_each_pair's_order": {"agree": 1, "disagree": 0}}, "HSE06-D3(BJ) against r²SCAN+rVV10": {"on_each_member's_sign": {"agree": 2, "disagree": 0}, "on_each_pair's_order": {"agree": 1, "disagree": 0}, "mean_difference": -0.035, "mean_absolute_difference_as_percent_of_the_mean_size": 1.4, "mean_absolute_difference_in_changes_between_members_as_percent_of_their_mean_size": 4.0}, "rev-vdW-DF2 against r²SCAN+rVV10": {"on_each_member's_sign": {"agree": 2, "disagree": 0}, "on_each_pair's_order": {"agree": 1, "disagree": 0}, "mean_difference": -0.035, "mean_absolute_difference_as_percent_of_the_mean_size": 2.5, "mean_absolute_difference_in_changes_between_members_as_percent_of_their_mean_size": 10.4}, "RPBE against r²SCAN+rVV10": {"on_each_member's_sign": {"agree": 2, "disagree": 0}, "on_each_pair's_order": {"agree": 1, "disagree": 0}, "mean_difference": -0.415, "mean_absolute_difference_as_percent_of_the_mean_size": 16.2, "mean_absolute_difference_in_changes_between_members_as_percent_of_their_mean_size": 8.8}}}]}